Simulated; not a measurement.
{"title": "On fluorinated rutile SnO₂(110), with 9.3 F per nm², one Sn atom takes 1 N₂H₄", "sort": "ligand addition", "process": "A model of a step in thermal atomic layer etching. Materials and reagents are varied systematically, so this pair needn't be a known or workable etch.", "surface": "fluorinated rutile SnO₂(110), with 9.3 F per nm². The reacting atom is one of the top Sn atoms, chosen for its bonds to F. It starts with 5 O and 1 F as neighbours, of which 1 F is terminal.", "notation": "Each energy is that of its equation's right side less the left, so it's negative where energy is released. What isn't in square brackets is a gas.", "series": [{"series": "On fluorides and fluorinated surfaces, a metal atom takes 1 N₂H₄", "what_changes": "the surface", "here": "fluorinated rutile SnO₂(110), with 9.3 F per nm²"}, {"series": "On fluorinated rutile SnO₂(110), with 9.3 F per nm², one Sn atom takes 1 of a neutral base", "what_changes": "the ligand", "here": "N₂H₄"}, {"series": "On fluorinated rutile SnO₂(110), with 9.3 F per nm², one Sn atom takes one N₂H₄ after another", "what_changes": "their number", "here": 1}], "method": {"slab": "The slab was cut from the bulk crystal, with 4 trilayers, of which the lowest 2 are held. Some of the top layer's O were each exchanged for two F, at places that were sought with the learned potential PET-MAD and ranked in r²SCAN+rVV10. Its back has the same ending, which is held too. For this record DFT relaxed all but the 78 held atoms of the slab's 156 (Sn₄₈O₈₄F₂₄), in a periodic cell of 11.71 by 11.71 Å at 70° (1.29 nm²) that is 35 Å high.", "dft": "Plane-wave PAW DFT in our DFT code, with a cutoff of 570 eV (around which the plane waves fade out), the Γ point alone, Gaussian smearing of 0.02 eV and a dipole correction. Each gas is one molecule in a box, at the same cutoff. Structures were converged on r²SCAN+rVV10's own forces, to 0.03 eV/Å unless a doubt says otherwise, by our optimiser, in which a learned potential only chooses the next point. Each energy is then a single point with a search for lower electronic states, magnetic ones included. The values in HSE06-D3(BJ), rev-vdW-DF2, RPBE and ωB97M-V are such single points on r²SCAN+rVV10's structures, and not those methods' own minima or saddles. RPBE has no dispersion term, so can put a state that dispersion binds, as it does a large adsorbed molecule, far too high.", "search": "Each changed surface was searched with the potential PET-MAD-S 1.6, learned from r²SCAN without spin, with D3(BJ) added, in 240 to 768 relaxations from random starts, short hot dynamics, ligands placed anew and hops of anions. Only forms in which every ligand is whole and bonded to the reacting atom, and no other metal atom has moved by over 1.6 Å, were counted. Those counts include a deeper search, from new starts and with more moves of anions, for the surface without its Sn atom and 4 F. The vacancy was also searched without the limit on moves, which gained 0.1 eV at most. Molecules' shapes and spins were searched with the learned potential OrbMol-v2. DFT relaxed the lowest one or few of each, and its own lowest is given. A lower form may exist."}, "known_errors": ["This sort of step hasn't been checked against measurements on surfaces.", "A search with twice the effort and another seed led DFT to a form of one of the changed surfaces over 0.1 eV lower in 11 of 46 repeated cases (by up to 1.33 eV). Those repeats were made without any deeper search. On halides, slabs with 1.5 to 2.1 times the atoms changed 12 cases' energies by 0.076 eV on average (2.1% of their mean size), and by at most 0.22. VASP, on the same structures and where it found the same total moments, changed 26 cases' energies by 0.035 eV on average (1.3% of their mean size), and by at most 0.18. A finer k-mesh changed 24 cases' energies by 0.007 eV on average (0.2% of their mean size), and by at most 0.08.", "With two or more ligands on the atom, one search alone can miss a far lower form. ", "Molecules and crystals passed our check of the changes between like cases, against measured or tabulated enthalpies, which include the vibrations that these energies lack. r²SCAN+rVV10's mean errors, with their shares of the enthalpies' mean size, were 0.17 eV (5%) for 19 sublimations of halides, 0.10 eV (9%) for 13 gaseous dimers and adducts, 0.31 eV (33%) for 9 gas reactions that each exchange two to four F for Cl (half of it from InF₃ alone) and 0.33 eV (35%) for 4 reactions that form gaseous acetylacetonates. In the first two groups its values mostly lie above the enthalpies. On r²SCAN+rVV10's structures the four shares were 4, 8, 50 and 52% in HSE06-D3(BJ); 11, 10, 39 and 46% in rev-vdW-DF2; 43, 42, 41 and 53% in RPBE; 4, 5, 35 and 24% in ωB97M-V.", "Energies are electronic ones, extrapolated to no smearing, with no zero-point, thermal or entropy terms and no spin–orbit coupling. They hold for this slab and coverage, and the slab's size wasn't varied for this case.", "These are differences between minima. No barrier was calculated, nor any decomposition of the ligands, and each gas is the one written molecule, though some would condense or form larger ones."], "doubts": ["Binding on this face changes with the number of layers. On the bare slab, split water is bound about 0.1 eV (6%) more weakly than with five or six."], "values": [{"quantity": "energy to take up the last ligand", "definition": "[the starting surface] + N₂H₄ → [the surface with 1 N₂H₄ on its Sn atom]", "eV": {"r²SCAN+rVV10": -1.22, "HSE06-D3(BJ)": -1.1, "rev-vdW-DF2": -1.12, "RPBE": -0.24}, "agreement": "The 3 methods with dispersion agree on the sign, and span 0.12 eV, or 10% of r²SCAN+rVV10's value. RPBE, without dispersion, has the same sign as r²SCAN+rVV10."}, {"quantity": "energy for the atom to leave with its ligands", "definition": "[the surface with 1 N₂H₄ on its Sn atom] → [the surface without its Sn atom and 4 F] + SnF₄(N₂H₄)", "eV": {"r²SCAN+rVV10": 5.7, "HSE06-D3(BJ)": 5.53, "rev-vdW-DF2": 4.52, "RPBE": 1.97}, "agreement": "The 3 methods with dispersion agree on the sign, and span 1.18 eV, or 21% of r²SCAN+rVV10's value. RPBE, without dispersion, has the same sign as r²SCAN+rVV10."}, {"quantity": "energy for the atom to leave as its plain halide", "definition": "[the starting surface] → [the surface without its Sn atom and 4 F] + SnF₄", "eV": {"r²SCAN+rVV10": 5.96, "HSE06-D3(BJ)": 5.73, "rev-vdW-DF2": 4.69, "RPBE": 2.67, "ωB97M-V": 5.98}, "agreement": "The 4 methods with dispersion agree on the sign, and span 1.29 eV, or 22% of r²SCAN+rVV10's value. RPBE, without dispersion, has the same sign as r²SCAN+rVV10."}, {"quantity": "energy of the whole removal from this site", "definition": "[the starting surface] + N₂H₄ → [the surface without its Sn atom and 4 F] + SnF₄(N₂H₄)", "eV": {"r²SCAN+rVV10": 4.48, "HSE06-D3(BJ)": 4.43, "rev-vdW-DF2": 3.4, "RPBE": 1.73, "ωB97M-V": 4.65}, "agreement": "The 4 methods with dispersion agree on the sign, and span 1.25 eV, or 28% of r²SCAN+rVV10's value. RPBE, without dispersion, has the same sign as r²SCAN+rVV10."}], "notes": ["In the search for the surface with 1 N₂H₄ on its Sn atom, the learned potential met a form 0.36 eV below its own lowest, in which a ligand was no longer bonded to the reacting atom, and which DFT didn't calculate. That form was passed over, so the state may be metastable.", "With 1 N₂H₄, 1 of the surface's own F has gone to a new site, and that state's energy includes this, on which the methods can differ much."], "states": {"about": "All of these are r²SCAN+rVV10's, unless a key names another method. An atom's number is its place in the cell, and a bonded neighbour is any atom within about 1.3 times the sum of the covalent radii. A slab's gap and edges are those of the whole thin slab at its k-points, surface states and underside included, so they aren't the material's own. Where a molecule has no bound empty level, its LUMO is a state of its box. The dipole is the whole cell's, and is positive where its positive end is on top. Numbers differ from state to state. Positions are those of the reacting atom, its ligands and their bonded neighbours, or of the atoms around a vacancy, with the vacuum along +z.", "each": [{"state": "the starting surface", "formula": "Sn₄₈O₈₄F₂₄", "bonded_neighbours_Å": {"Sn139": "F151 1.90, O109 2.09, O123 2.09, O131 2.09, O127 2.09, O121 2.09"}, "bonds_that_tie_it_to_the_surface_Å": {"Sn139": [2.09, 2.09, 2.09, 2.09, 2.09]}, "bader_charges_e": {"Sn139": 2.65}, "gap_eV": {"r²SCAN+rVV10": 2.17, "HSE06-D3(BJ)": 3.29}, "band_edges_from_the_vacuum_eV": {"r²SCAN+rVV10": {"highest_filled": -9.93, "lowest_empty": -7.76}, "HSE06-D3(BJ)": {"highest_filled": -10.93, "lowest_empty": -7.64}}, "dipole_e_Å": -0.01, "positions_Å": "O109 7.16 0.92 16.07; O121 9.24 0.74 18.04; O123 6.62 -1.09 18.04; O127 5.08 1.10 18.04; O131 7.70 2.94 18.04; Sn139 7.16 0.92 18.15; F151 7.16 0.92 20.05"}, {"state": "the surface with 1 N₂H₄ on its Sn atom", "formula": "Sn₄₈N₂H₄O₈₄F₂₄", "other_starts_relaxed_by_dft_lie_higher_by_eV": [0.07, 0.07, 0.57], "bonded_neighbours_Å": {"Sn139": "O109 2.05, O131 2.06, O123 2.08, O121 2.09, O127 2.10, N157 2.20"}, "bonds_that_tie_it_to_the_surface_Å": {"Sn139": [2.05, 2.06, 2.08, 2.09, 2.1]}, "ligands'_bonds_to_metal_atoms_Å": ["N₂H₄: N157–Sn139 2.20"], "rise_from_its_starting_place_Å": -0.07, "bader_charges_e": {"Sn139": 2.51, "N157": -0.85, "sum over the ligands": 0.31}, "gap_eV": {"r²SCAN+rVV10": 0.77, "HSE06-D3(BJ)": 1.58}, "band_edges_from_the_vacuum_eV": {"r²SCAN+rVV10": {"highest_filled": -7.89, "lowest_empty": -7.12}, "HSE06-D3(BJ)": {"highest_filled": -8.61, "lowest_empty": -7.03}}, "dipole_e_Å": 0.45, "positions_Å": "O109 7.18 0.88 16.03; O121 9.24 0.72 18.11; O123 6.62 -1.07 18.10; O127 5.08 1.14 18.01; O131 7.74 2.90 17.87; Sn139 7.16 0.94 18.08; N157 6.97 1.12 20.27; N158 7.98 0.67 21.18; H159 6.09 0.65 20.51; H160 6.85 2.14 20.43; H161 8.19 -0.30 20.97; H162 8.81 1.23 20.99"}, {"state": "N₂H₄", "formula": "N₂H₄", "other_starts_relaxed_by_dft_lie_higher_by_eV": [0.12], "bader_charges_e": {"N1": -0.69}}, {"state": "the surface without its Sn atom and 4 F", "formula": "Sn₄₇O₈₄F₂₀", "other_starts_relaxed_by_dft_lie_higher_by_eV": [0.21, 0.46], "bonded_neighbours_Å": {"O109": "Sn85 1.97, Sn90 1.98", "O121": "Sn135 1.94, Sn143 1.95", "O131": "Sn136 1.94, Sn143 1.95", "O123": "Sn139 1.95, Sn133 1.95", "O127": "Sn139 1.95, Sn134 1.95", "Sn139": "O123 1.95, O127 1.95, O110 2.01, O126 2.16, O129 2.16", "Sn143": "O131 1.95, O121 1.95, O111 2.01, O122 2.11, O132 2.11", "Sn133": "O123 1.95, O128 2.04, O117 2.05, O115 2.06, F144 2.09, F149 2.15"}, "gap_eV": {"r²SCAN+rVV10": 1.68, "HSE06-D3(BJ)": 2.74}, "dipole_e_Å": 1.01, "positions_Å": "O109 7.17 0.92 16.01; O121 9.44 0.78 18.42; O123 6.51 -1.29 18.44; O127 4.86 1.07 18.44; O131 7.81 3.11 18.42; Sn133 7.75 -2.73 18.02; Sn139 4.66 -0.83 18.03; Sn143 9.67 2.67 18.02"}, {"state": "SnF₄(N₂H₄)", "formula": "SnN₂H₄F₄", "bonded_neighbours_Å": {"Sn1": "F4 1.90, F3 1.92, F5 1.92, F2 1.92, N6 2.24"}, "bader_charges_e": {"Sn1": 2.68, "F2": -0.73, "F3": -0.72, "F4": -0.7, "F5": -0.73, "N6": -0.77}, "homo_lumo_gap_eV": {"r²SCAN+rVV10": 4.53, "HSE06-D3(BJ)": 5.61}, "positions_Å": "Sn1 7.27 7.96 7.44; F2 6.62 6.53 8.56; F3 6.90 9.78 7.91; F4 6.02 7.79 6.02; F5 8.87 7.52 6.47; N6 8.74 8.15 9.12; N7 9.52 6.96 9.40; H8 9.40 8.90 8.93; H9 8.27 8.41 9.98; H10 8.83 6.23 9.55; H11 9.96 6.72 8.51"}, {"state": "SnF₄", "formula": "SnF₄", "bonded_neighbours_Å": {"Sn1": "F5 1.88, F4 1.88, F2 1.88, F3 1.88"}, "bader_charges_e": {"Sn1": 2.72, "F5": -0.68}}]}, "run_times": ["r²SCAN+rVV10 relaxation in our DFT code, with the learned potential PET-MAD choosing the steps, 10 runs (151 to 162 atoms): 72 to 251 s each on 16 vCPUs (AMD EPYC, Intel Xeon).", "r²SCAN+rVV10 single point in our DFT code, with a search for lower electronic states, 10 runs (151 to 162 atoms): 98 to 294 s each on 16 vCPUs (AMD EPYC, Intel Xeon, Intel Xeon Platinum 8375C).", "search for low forms with the learned potential PET-MAD and D3(BJ), 5 runs (151 to 162 atoms): 2,344 to 5,797 s each on 16 vCPUs (AMD EPYC, Intel Xeon).", "search for low forms with the learned potential PET-MAD and D3(BJ) (156 atoms): 2,001 s on 32 vCPUs (Intel Xeon).", "rev-vdW-DF2 single point in our DFT code, with a search for lower electronic states, 4 runs (151 to 162 atoms): 67 to 197 s each on 16 vCPUs (AMD EPYC, Intel Xeon).", "RPBE single point in our DFT code, with a search for lower electronic states, 4 runs (151 to 162 atoms): 55 to 121 s each on 16 vCPUs (AMD EPYC, Intel Xeon, Intel Xeon 6975P-C).", "HSE06-D3(BJ) single point in our DFT code, with a search for lower electronic states (156 atoms): 15 s on one H200.", "ωB97M-V single point in our DFT code, with a search for lower electronic states (156 atoms): 35 s on one H200.", "HSE06-D3(BJ) single point in our DFT code, with a search for lower electronic states (162 atoms): 24 s on one H100.", "search for a molecule's low forms with the learned potential OrbMol-v2, 3 runs (5 to 11 atoms): 13 to 20 s each on 8 vCPUs (AMD EPYC, Intel Xeon).", "r²SCAN+rVV10 relaxation of a molecule in our DFT code, with the learned potential OrbMol-v2 choosing the steps, 4 runs (5 to 11 atoms): 15 to 35 s each on 16 vCPUs (AMD EPYC).", "r²SCAN+rVV10 single point of a molecule in our DFT code, with a search for lower electronic states, 4 runs (5 to 11 atoms): 27 to 131 s each on 8 vCPUs (AMD EPYC, Intel Xeon).", "rev-vdW-DF2 single point of a molecule in our DFT code, with a search for lower electronic states, 3 runs (5 to 11 atoms): 20 to 85 s each on 8 vCPUs (AMD EPYC, Intel Xeon).", "RPBE single point of a molecule in our DFT code, with a search for lower electronic states, 3 runs (5 to 11 atoms): 10 to 51 s each on 8 vCPUs (AMD EPYC, Intel Xeon).", "HSE06-D3(BJ) single point of a molecule in our DFT code, with a search for lower electronic states (6 atoms): 21 s on 8 vCPUs (AMD EPYC).", "ωB97M-V single point of a molecule in our DFT code, with a search for lower electronic states (6 atoms): 74 s on 8 vCPUs (AMD EPYC).", "HSE06-D3(BJ) single point in our DFT code, with a search for lower electronic states, 2 runs (151 atoms): 732 to 964 s each on 16 vCPUs (AMD EPYC, Intel Xeon).", "ωB97M-V single point in our DFT code, with a search for lower electronic states, 2 runs (151 atoms): 1,204 to 1,850 s each on 16 vCPUs (AMD EPYC, Intel Xeon).", "HSE06-D3(BJ) single point of a molecule in our DFT code, with a search for lower electronic states (11 atoms): 10 s on one H100.", "ωB97M-V single point of a molecule in our DFT code, with a search for lower electronic states (11 atoms): 15 s on one H100.", "HSE06-D3(BJ) single point of a molecule in our DFT code, with a search for lower electronic states (5 atoms): 10 s on one H200.", "ωB97M-V single point of a molecule in our DFT code, with a search for lower electronic states (5 atoms): 13 s on one H200."]}